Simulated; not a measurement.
{"formula": "Ru2Zn3", "space_group": "P4_132", "property": "orbital make-up of the electronic states", "method": {"name": "r²SCAN, with Löwdin's projections of the states", "program": "our DFT code", "known_error": "In our tests on 61 crystals, our DFT code and VASP agreed within 0.05 eV on a centre and 1 point on a share nine times in ten, but another choice of orbitals often changes a share by 10 to 60% of itself, and typically moves a centre by 0.1 eV, or by 0.3 for an early metal's d and 0.7 for a metal's p."}, "notes": ["Our DFT code projects the states on free atoms' orbitals, made orthogonal by Löwdin's method, and our own script averages over energy, so counts and shares are approximate.", "A shell's centre is the mean energy of the middle 80% of its filled states, over all its element's atoms, and its marks are the means around their 10% and 90% points. Its count includes its share of the bonds, so a formally empty shell has one too.", "In our tests against measurement (in arXiv:1505.05245 and arXiv:2007.11150), r²SCAN put the d states of Zn and Cd 1.6 to 3.2 eV too high.", "Energies are from the Fermi level, and states are counted down to −12 eV, or −17 for Zn 3d. A shell may have gaps between its marks, so its centre is a mean and needn't be a level. Weight in a distant band can pull a mark far out, and the centre too.", "Densities of states are of both spins, and are converged to about 5%, except beside narrow peaks and in dips. Those at the Fermi level are averaged over about 0.1 eV, so beside a steep edge they take in its tail.", "The rest of the states lies in shells that aren't named, such as most elements' outer s, or in no orbital, as between the atoms. Most metals' empty p shells aren't projected on, so their neighbours' counts and shares take in part of that weight."], "values": {"filled_shells": {"Ru 4d": {"electrons_per_atom": 7.6, "centre_eV": -3.27, "lower_mark_eV": -5.8, "upper_mark_eV": -1.1}, "Zn 3d": {"electrons_per_atom": 10.0, "centre_eV": -7.71, "lower_mark_eV": -8.2, "upper_mark_eV": -7.1}}, "states_at_the_fermi_level_per_eV_per_atom": 0.39, "mean_states_per_eV_per_atom_in_ranges_from_the_fermi_level": {"−1.5 to 0 eV": 0.41, "−0.3 to 0 eV": 0.42, "0 to 0.3 eV": 0.34, "0 to 1.5 eV": 0.62}, "shares_at_the_fermi_level_percent": {"Ru 4d": 66, "Zn 3d": 1, "the rest": 33}, "states_at_the_fermi_level_per_eV_per_atom_of_its_element": {"Ru 4d": 0.65, "Zn 3d": 0.009}}, "structure": {"cell": {"a": 6.569}, "sites": [["Ru", "8c", 0.0693, 0.0693, 0.0693], ["Zn", "12d", 0.125, 0.2085, 0.4585]], "relaxed_in": "r²SCAN", "starting_structure": "a guess, made by putting other elements into another crystal's structure, and relaxing or resizing it with learned potentials"}, "ground_state": {"method": "r²SCAN", "program": "our DFT code", "energy_above_hull_meV_per_atom": 20, "magnetic_order": "none"}, "notes_on_the_results": {"notes": ["Within 1.5 eV of the Fermi level the density of states, per eV and atom and averaged over about 0.1 eV, is highest (1.14) at +0.50 eV. It stays above half of that from +0.33 to +0.88 eV. Within 1.5 eV of the Fermi level it is lowest (0.19) at −0.55 eV."]}, "run_times": {"this_property": ["Our DFT code, r²SCAN single point with density of states (20 atoms, 6×6×6 k-mesh, 10×10×10 k-mesh for the density of states): 75 s on 16 vCPUs (Intel Xeon)."]}}